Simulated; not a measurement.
{"formula": "Cu4Se3", "space_group": "Fd-3m", "property": "Bader charges", "method": {"name": "r²SCAN, with Bader's analysis of the density", "program": "our DFT code", "known_error": "In our tests on over 100 crystals, our DFT code's and VASP's mean charges of an element differed by 0.01 e in the median, and by about 0.3 e at most, in perchlorates, where our DFT code's match a calculation with all the electrons."}, "notes": ["Sites are numbered by element in the order of the structure's list, and are given only where an element's atoms differ by 0.05 e or more.", "A Bader charge is not an oxidation state: in a salt it's usually smaller, and in an alloy it also counts how the atoms share the space.", "Our own script averages the atoms' charges, and gives any maximum of the density on a bond between two like atoms of a non-metal or metalloid to those atoms.", "Electrons between the atoms, as in an electride, count as an atom's unless the density has a maximum there."], "structure": {"origin_choice": 2, "cell": {"a": 10.167}, "sites": [["Cu", "32e", 0.2584, 0.2584, 0.2584], ["Se", "8a", 0.125, 0.125, 0.125], ["Se", "16d", 0.5, 0.5, 0.5]], "relaxed_in": "r²SCAN", "starting_structure": "a calculated one from the Alexandria database"}, "values": {"mean_charges_e": {"Cu": 0.48, "Se": -0.65}, "charges_of_unlike_sites_e": {"Se1": -0.69, "Se2": -0.63}, "mean_basin_volumes_Å3": {"Cu": 14.5, "Se": 24.4}}, "ground_state": {"method": "r²SCAN", "program": "our DFT code", "energy_above_hull_meV_per_atom": 84, "magnetic_order": "none"}, "run_times": {"this_property": ["Our DFT code, r²SCAN single point with Bader charges (14 atoms, 7×7×7 k-mesh): 22 s on 4 vCPUs (AMD EPYC)."]}}